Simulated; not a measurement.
{"formula": "ZrSiO4", "space_group": "I4_1/amd", "property": "the gap in a hybrid that is tuned to an exact condition in this crystal", "method": {"name": "an optimally tuned hybrid, starting from the crystal as relaxed in r²SCAN", "program": "Our DFT code; Quantum ESPRESSO 7.5 and the patched development version 8.0dev_s227 for the tuning; Wannier90 4.0.3", "run_in": "an optimally tuned hybrid with spin–orbit coupling", "in_general": "It is a PBE-based variant of Wing et al.'s hybrid (arXiv:2012.03278). Exact exchange has a share 1/ε∞ at long range. At short range it is tuned until removing an electron from a valence Wannier function costs its level's depth. Elements beyond Ni bring spin–orbit coupling. On 16 simple solids' measured cells, ours missed measured gaps by 0.13 eV on average, 0.4 at worst, allowing for omitted zero-point motion. Quantum ESPRESSO gives the energies, Wannier90 the function, pydefect the images' term and our DFT code the bands. Our own scripts find the share and the function's level and spread, and take spin–orbit coupling and off-mesh edges from a simpler hybrid.", "caveats": ["With r²SCAN's permittivity in place of a hybrid's, this version's gaps lay 0.1 eV under the published method's on average in 16 solids, and 0.3 eV under at most."]}, "notes": ["The crystal as relaxed in r²SCAN was calculated, with no atom moved, in a hybrid based on PBE whose share of exact exchange changes smoothly with the distance between electrons, from one value to another, and is half-way at 1.3 Å. That distance, set by a range parameter of 0.2 per bohr, is held fixed. Quantum ESPRESSO and Wannier90 tuned the share, and our DFT code gave the bands.", "The share at short range was tuned on a Wannier function of the topmost isolated valence bands (12 per formula unit), the one whose mean level was highest in a first trial. Its centre is at O, and its spread is 0.99 Å².", "This is the gap of a rigid lattice. Zero-point motion narrows MgO's by 0.5 eV and LiF's by 1.2 (Miglio et al., arXiv:2011.12765; Engel et al., arXiv:2205.04265)."], "structure": {"origin_choice": 2, "cell": {"a": 6.624, "c": 5.988}, "sites": [["Zr", "4a", 0, 0.75, 0.125], ["Si", "4b", 0, 0.25, 0.375], ["O", "16h", 0, 0.066, 0.1959]], "relaxed_in": "r²SCAN", "starting_structure": "a measured one from the Crystallography Open Database"}, "values": {"band_gap_by_the_optimally_tuned_hybrid_in_eV": 7.58, "excess_of_the_least_direct_gap_over_the_band_gap_by_the_optimally_tuned_hybrid_in_eV": 0.3, "tuned_share_of_exact_exchange_at_short_range_in_%": 30.7, "spread_of_the_Wannier_function_that_it's_tuned_on_in_Å²": 0.99}, "notes_on_the_results": {"notes": ["At long range the share is 25.8%, the inverse of the electronic permittivity, which by perturbation theory in r²SCAN is 3.87, the mean of the principal values 3.81, 3.81 and 4.01.", "In exact theory, taking an electron out of the highest filled level costs just that level's depth. A solid's bands are too spread out to show whether a hybrid obeys this, so it is asked of the function. In a cell of 48 atoms, with 0.67 eV added for the hole's periodic images, taking the electron out cost 0.03 eV more than the depth at a share of 30%, and 0.15 eV less than the depth at a share of 34%. A straight line through those gives the tuned share, 30.7%. An error of a tenth in the images' term would move that by 1.5 points.", "Band gap in the tuned hybrid, with spin–orbit coupling: 7.58 eV, indirect, from Γ to a point near k = (0.42, 0.42, 0.48). The least direct gap is 7.88 eV, at Γ. Without the coupling the band gap is the same. Here k is in the reciprocal axes of the conventional cell."]}, "run_times": {"this_calculation": ["Our DFT code, r²SCAN DFPT permittivity and Born charges with their ground state (12 atoms, 4×4×4 k-mesh): 45 s on 4 vCPUs (AMD EPYC).", "pydefect, image-charge correction: 2 s on 4 vCPUs (AMD EPYC).", "Our DFT code, PBE-based global hybrid single point with band energies (12 atoms, 45 k-points, bands at 5 k-points): 17 s on 16 vCPUs (AMD EPYC).", "Our DFT code, range-separated hybrid single point (12 atoms, 45 k-points): 11 s on 16 vCPUs (AMD EPYC).", "Our DFT code, r²SCAN+SOC single point with band energies (12 atoms, 45 k-points, with a search for the band edges over many further k-points): 85 s on 16 vCPUs (Intel Xeon).", "Our DFT code, PBE-based global hybrid+SOC single point with band energies (12 atoms, 45 k-points, bands at 3 k-points): 2.8 min on 16 vCPUs (Intel Xeon)."]}}